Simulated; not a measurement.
{"step": "CH3I* → CH3* + I*", "face": "HfSi(210)", "about": "Part of a network of reactions for the thermal atomic layer deposition of HfSi on itself. The slab was cut from the crystal at rev-vdW-DF2's lattice (a = 6.878, b = 3.778, c = 5.234 Å), and is 6.0 Å thick, with its lowest 42% of atoms held and Si outermost. In rev-vdW-DF2 it had the lowest surface energy of 39 endings of 9 low-index faces that aren't polar, each in its smallest cell, at chemical potentials midway between those of the film's equilibria with its two neighbouring solids. In rev-vdW-DF2's tests of this slab with Cl, CO and an adatom, a finer k-mesh than the energies' moved an energy of adsorption by up to 0.004 eV (0.2%), a wider cell (where the site was the same) by 0.009 eV (0.5%), and more held layers by 0.07 eV (4.1%), where the percentages are of those energies' mean size.", "method": "Plane-wave PAW DFT in our DFT code. rev-vdW-DF2 made the structures and vibrations, from starts that learned potentials proposed, and r²SCAN+rVV10, optB88-vdW and RPBE are single points on those structures. optB88-vdW is close kin to rev-vdW-DF2, so their agreement shows little, and RPBE has no dispersion, so it binds large fragments too weakly. A star marks what is adsorbed. Each fragment is alone in its cell on a clean face, where a film that grows is crowded and rough. Energies are electronic, with no zero-point energy unless they say so. The slab is Hf24Si24, with its lowest 20 atoms held, in a cell of 1.07 nm² by 22.5 Å, with a dipole correction. Its k-mesh is 2×2 shifted for structures and 3×3 for energies, which are extrapolated from a Gaussian smearing of 0.2 eV. Each energy had a search for lower electronic states. rev-vdW-DF2's also tested for a magnet, and the other methods have spin only where it found one. Wavenumbers are with the slab held still, so by the reduced mass the stretch of a bond to one of its atoms is too low, by up to about half where that atom is much the lighter. Reactants and products are each at their lowest found, and apart, from runs that aren't among those timed here. Free molecules and solids were relaxed in rev-vdW-DF2 too, in cells and meshes of their own, and each method has one cutoff for them and the slab. Atoms count as bonded within 1.22 times the sum of their covalent radii plus 0.1 Å, and hollows of different stacking aren't told apart.", "search": "The learned potential PET-MAD began 18 scans and 40 guesses with the bonds half made, and refined the lowest, which it also tried at 24 other places. Another learned potential climbed from 32 copies of the lowest tops. DFT tried 3 of the lowest paths, and a lower one may exist. Moves between sites and conformers are taken to be faster than the step. One calculator jumped between all these structures, which is the likely cause of any warning on its trajectory's energy.", "known_errors": ["Against 15 barriers of small molecules on Ru, Rh, Ir and NiAl, derived from measurements (three are those of functionals that match molecular beams, one of them RPBE), the mean absolute error was 0.41 eV (46% of the mean size) in rev-vdW-DF2, 0.50 (55%) in r²SCAN+rVV10, 0.35 (39%) in optB88-vdW and 0.16 (18%) in RPBE. On average rev-vdW-DF2 put the 7 from the gas 0.56 eV (77%) too low, the 5 splittings on the surface 0.29 eV (31%) too low and the 3 recombinations 0.28 eV (22%) too high. In rev-vdW-DF2, 29 differences between them of over 0.2 eV (0.87 on average) were 58% off, and 86% had the right sign. So rev-vdW-DF2 missed our pass mark (0.2 eV and 25%, with differences under 50% off and 85% right in sign). RPBE met it. Trends between faces are barely tested. No measured case had a halogen, a precursor or a large ligand, or was on Mo or a silicide.", "A random 162 steps were searched again on PET-MAD alone, about three times as hard and from another seed. In rev-vdW-DF2 its top was over 0.1 eV lower (about 14% of a typical barrier) in 24, and that much higher in 11. Only 10 of the lower ones were converged saddles that lead to the products, and those were at most 0.5 eV lower.", "As a test of the program alone, VASP made r²SCAN+rVV10 single points on the same structures for 1099 steps of smaller fragments without spin. Its barriers differed from our DFT code's by a mean 0.004 eV (0.6% of their mean size), and by at most 0.03."], "outcome": "The top is a saddle that was converged on DFT's forces, with a negative curvature along its mode. DFT relaxations from its two sides gave the structures before and after it. Those could stop at 0.05 eV/Å, so either may be a shelf and no true minimum.", "top_above_the_reactants_eV": {"rev-vdW-DF2": 0.6, "r²SCAN+rVV10": 0.7, "optB88-vdW": 0.58, "RPBE": 0.83, "range": "0.25 eV, 37% of their mean size (0.12 eV without RPBE)"}, "top_above_the_free_molecule_eV": {"rev-vdW-DF2": -0.39, "r²SCAN+rVV10": -0.35, "optB88-vdW": -0.45, "RPBE": 0.41, "range": "0.86 eV, 215% of their mean size (0.10 eV without RPBE)", "signs": "differ, but only by RPBE's"}, "reaction_energy_eV": {"rev-vdW-DF2": -0.99, "r²SCAN+rVV10": -1.08, "optB88-vdW": -0.98, "RPBE": -0.73, "range": "0.35 eV, 37% of their mean size (0.10 eV without RPBE)", "signs": "agree"}, "rates": {"about": "By transition-state theory, at kT/h over the highest in free energy of the top and the two sides, with no tunnelling, diffusion or count of equivalent paths. Where two fragments meet, a constant is per site, and is to be multiplied by both coverages. The adsorbate's atoms vibrate harmonically on a rigid slab, with imaginary modes and those under 50 cm⁻¹ raised to that, which understates the entropy of what is loosely bound.", "°C": [200, 300, 400], "forward": {"rev-vdW-DF2_zero_point_change_to_the_top_eV": -0.06, "rev-vdW-DF2_prefactor_over_the_top_at_300_°C_per_s": "1.6e+12", "log10_rate_constant_per_s": {"rev-vdW-DF2": [6.4, 7.5, 8.2], "r²SCAN+rVV10": [5.4, 6.6, 7.5], "optB88-vdW": [6.7, 7.7, 8.4], "RPBE": [4.0, 5.5, 6.5], "range": [2.7, 2.2, 1.9], "range_without_RPBE": [1.3, 1.1, 0.9]}}, "backward": {"rev-vdW-DF2_zero_point_change_to_the_top_eV": -0.02, "rev-vdW-DF2_prefactor_over_the_top_at_300_°C_per_s": "2.1e+13", "log10_rate_constant_per_s": {"rev-vdW-DF2": [-3.5, -0.5, 1.6], "r²SCAN+rVV10": [-5.5, -2.2, 0.2], "optB88-vdW": [-3.1, -0.2, 1.8], "RPBE": [-3.1, -0.1, 1.9], "range": [2.4, 2.1, 1.7], "range_without_RPBE": [2.4, 2.0, 1.6]}}, "from_the_gas": {"about": "Of an ideal gas that is trapped at every collision, and then either leaves or takes this step, on 15 sites a nm².", "collisions_per_site_and_s_at_10_Pa": [6800.0, 6200.0, 5700.0], "log10_chance_per_collision": {"rev-vdW-DF2": [0.0, -0.1, -0.3], "r²SCAN+rVV10": [-0.1, -0.2, -0.4], "optB88-vdW": [0.0, 0.0, -0.1], "RPBE": [-7.5, -6.6, -5.9], "range": [7.5, 6.6, 5.8], "range_without_RPBE": [0.1, 0.2, 0.3]}}}, "in_rev-vdW-DF2": {"apart": {"CH3I*": "I to 1 Hf", "CH3*": "C to 2 Hf and 1 Si; H to 1 Hf (×2)", "I*": "I to 1 Hf"}, "along_the_path": {"before": {"eV_against_the_top_on_the_structures_mesh": -0.59, "parting_C1–I5_Å": 2.19, "bonded": "I to 1 Hf"}, "top": {"eV_against_the_top_on_the_structures_mesh": 0.0, "parting_C1–I5_Å": 2.64, "bonded": "I to 1 Hf"}, "after": {"eV_against_the_top_on_the_structures_mesh": -1.47, "parting_C1–I5_Å": 3.92, "bonded": "C to 2 Hf; H to 1 Hf; I to 1 Hf"}}, "at_the_top": {"bonds_to_the_slab_Å": {"I5–Hf(s)": [2.88]}, "own_bonds_Å": {"C1–H2": 1.09, "C1–H3": 1.09, "C1–H4": 1.09}, "bader_charge_e": -0.37, "bader_charges_e": {"C1": -0.17, "H2": 0.04, "H3": 0.06, "H4": -0.0, "I5": -0.3}, "work_function_eV": {"clean": 4.4, "with_it": 4.41}, "d_band_centre_of_the_bonded_atoms_when_clean_eV": 1.36, "largest_move_of_a_slab_atom_Å": 0.16, "wavenumbers_cm-1": "321i 32 46 98 107 188 295 637 742 809 1286 1352 2918 3100 3166", "structure_Å": "C1 0.00 0.00 2.09; H2 -1.01 -0.13 1.71; H3 0.17 0.68 2.93; H4 0.88 -0.27 1.49; I5 -0.06 -2.60 2.53; Hf(s) 0.38 -3.13 -0.27"}}, "notes": ["No barrier was sought between the gas and its adsorbed state."], "run_times": ["a search for a fragment's poses with the learned potential PET-MAD (53 atoms): 135 s on 16 vCPUs (AMD EPYC).", "a search for a step's saddles with the learned potential PET-MAD (53 atoms): 252 s on 16 vCPUs (AMD EPYC).", "rev-vdW-DF2 search for a saddle and its ends in our DFT code, with the learned potential PET-MAD choosing the steps (53 atoms): 633 s on 16 vCPUs (AMD EPYC).", "rev-vdW-DF2 relaxation of a slab in our DFT code (48 atoms): 69 s on 16 vCPUs (Intel Xeon).", "rev-vdW-DF2 single point on a slab in our DFT code, with a search for lower electronic states, 3 runs (48 to 53 atoms): 25 to 250 s each on 16 vCPUs (Intel Xeon).", "r²SCAN+rVV10 single point on a slab in our DFT code, with a search for lower electronic states, 2 runs (48 to 53 atoms): 90 to 154 s each on 16 vCPUs (AMD EPYC).", "optB88-vdW single point on a slab in our DFT code, with a search for lower electronic states, 2 runs (48 to 53 atoms): 49 to 50 s each on 16 vCPUs (AMD EPYC).", "RPBE single point on a slab in our DFT code, with a search for lower electronic states, 2 runs (48 to 53 atoms): 24 to 36 s each on 16 vCPUs (AMD EPYC, Intel Xeon).", "searches for saddles and their ends with a learned potential, and not DFT (53 atoms): 37 s on one shared H100.", "rev-vdW-DF2 force constants of an adsorbate by finite differences in our DFT code (53 atoms): 233 s on 16 vCPUs (AMD EPYC)."]}